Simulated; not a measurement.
{"formula": "Bi2MgSe4", "space_group": "Fd-3m", "property": "electric field gradients and quadrupole couplings", "method": {"name": "r²SCAN+rVV10", "program": "dft", "known_error": "In our tests on 74 crystals, 83 quadrupole couplings of various elements lay typically 10% from the measured ones, and within 25% four times in five, though small ones can be far off."}, "notes": ["The gradients are for atoms at rest. Vzz is the tensor's principal value of largest size. A coupling is the size of eQVzz/h, for the isotope's tabulated quadrupole moment Q (Stone, IAEA, INDC(NDS)-0833, 2021, and for Bi arXiv:2503.19488). The gradients are calculated with harder PAW data than usual, which can change the gradients at elements other than Bi by about a tenth.", "Spin–orbit coupling is left out, which can move the gradients at and beside Bi. In our tests it moved some heavy elements' by next to nothing, and Bi's in Bi₂Se₃ by over half.", "The remaining notes are on the crystal's structure and ground state.", "Without spin–orbit coupling, the gap in r²SCAN+rVV10 of a compound of Pb, Bi or Po can be far wider than the real one, as it is in PbTe and Bi₂Te₃.", "With spin–orbit coupling a gap in r²SCAN+rVV10 is usually too narrow, so it needn't be nearer the real one than the gap without."], "structure": {"origin_choice": 2, "cell": {"a": 11.796}, "sites": [["Bi", "16c", 0, 0, 0], ["Mg", "8b", 0.375, 0.375, 0.375], ["Se", "32e", 0.2481, 0.2481, 0.2481]], "relaxed_in": "r²SCAN+rVV10", "starting_structure": "a calculated one from the Alexandria database"}, "values": {"sites": {"Bi": {"Vzz_1e21_V_per_m2": -2.28, "asymmetry": 0.0, "Vzz_axis": "along ⟨111⟩", "isotope": "209Bi", "quadrupole_coupling_size_MHz": 23.3, "highest_NQR_line_MHz": 3.88}, "Mg": {"Vzz_1e21_V_per_m2": 0.0}, "Se": {"Vzz_1e21_V_per_m2": 4.07, "asymmetry": 0.0}}}, "ground_state": {"method": "r²SCAN+rVV10", "program": "dft", "energy_above_hull_meV_per_atom": 56, "magnetic_order": "none"}, "notes_on_the_results": {"notes": ["Among the atoms of Bi, Vzz lies along 4 different directions.", "By Löwdin's projections, Bi's p orbital along the axis of Vzz holds 0.75 electrons, and the two across it 0.75 each on average. These counts move charge from anions to cations, so they compare only between sites with like neighbours, and to about 0.03 electron. In our tests an imbalance of under 0.2 electron followed the gradient poorly."]}, "run_times": {"this_property": ["r²SCAN+rVV10 single point with electric field gradients (14 atoms, 5×5×5 k-mesh, 800 eV cutoff): 98 s on 4 vCPUs (Intel Xeon).", "r²SCAN+rVV10 single point (14 atoms, 5×5×5 k-mesh): 28 s on 4 vCPUs (Intel Xeon).", "Together these used 8.4 vCPU-minutes."]}}